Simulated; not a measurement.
{"material": "amorphous Y₂O₃", "defect": "N in place of O", "method": "These results are calculated by density functional theory, in the hybrid HSE06 unless a key names another functional. The film is modelled by 6 periodic cells, with no surface, which were chosen from 12 for a low energy and a wide gap. First the learned potential PET-MAD-S 1.6 quenched them from the melt at about 600 K/ps, with springs to keep hot anions from pairing. r²SCAN then aged each by keeping whichever of over 100 local disturbances lowered it, and r²SCAN+rVV10 relaxed it to zero stress. Plain r²SCAN then relaxed its atoms once more. Each site is a random O atom of a cell. The film only relaxes about the defect, and isn't melted or annealed with it, so an impurity that was there during growth may be bonded otherwise. Our plane-wave PAW DFT code relaxed each charge at fixed volume and spin, first in r²SCAN (500 eV) from distorted starts and from the neighbouring charges' structures, and then in HSE06 (450 eV) from the best of those, at the k-point (¼, ¼, ¼), with Γ too for the band edges. Spin–orbit coupling and zero-point motion are left out. Charged cells have Kumagai and Oba's correction, and vertical levels that of Gake et al., both in our own code, with the film's dielectric constants from perturbation theory in r²SCAN, at Γ in one to three of its cells.", "known_error": "In our tests, mostly on vacancies, H and main-group guests in oxides and nitrides, a site's thermodynamic level in HSE06 moved by 0.05 eV in VASP at the same structures (root mean square), by 0.2 in a cell four times as large, and by 0.2 with 60% more starts, which moved a mean of six sites by 0.1. Most hardly moved, and a few by 1 eV or more. Those starts moved HSE06's vertical levels by 0.4 eV, and formation energies in both HSE06 and r²SCAN by 0.2, apart from two sites in Si₃N₄. Where we compared them, HSE06's gaps of such cells lay from about 1.5 eV under measured ones (SiO₂ and AlN) to about 1 over (Nb₂O₅), so whether a level near an edge is in a real film's gap isn't settled.", "check_against_measurements": "In HSE06, eleven vertical levels in amorphous oxides were 0.9 eV from measured absorption, photoemission and detrapping energies (root mean square), which misses our bar of 0.6, though an absorption also has the attraction that these leave out. The error in a change was 1.2 eV, against 2.1 for predicting none. HSE06's thermodynamic levels in two silicate glasses failed against redox potentials in melts: under 80% of pairs were in order, and changes were worse than predicting none. A melt compensates each charge and these cells don't, and the errors follow the defect's charge, by about 1 eV for each unit.", "definitions": "A level is the Fermi level at which two relaxed charges are equal in energy, whatever barrier lies between them. A vertical level keeps the atoms of its first charge, and has no attraction between electron and hole. Each method's edges are its own highest filled and lowest empty levels of the same cell with nothing added. They can be tail states, and they and the film's own traps can lie on the miscoordinated atoms that a fast quench leaves. U is the level at which a charge gains an electron less that at which it loses one. It is given only at sites where every carrier is on or beside the defect, so its mean needn't be the difference of the mean levels. A carrier counts as spread if under about half of it lies in a sphere of 15 atoms' volume. So small a cell can't hold a shallow, hydrogen-like state. A state with no unpaired electron is spin-restricted. Each method has its own state of each charge, which is the lowest that it found, except that one with a spread carrier has to be 0.7 eV lower to count, and one with a carrier trapped elsewhere 0.5 eV. Charges that weren't tried can be lower, as the film itself can trap further carriers. A bond is any contact within 0.45 Å of the covalent radii's sum that no third atom bridges at over 80°. Formation energies have the Fermi level at the method's own valence edge, and exchange atoms with N₂ molecules and O₂ molecules. They leave out what the glass itself gained, where undoing the defect shows a gain. An atom's spin or share is that in its Voronoi cell.", "charges_tried": ["+1", "0", "−1"], "site": "6 of 6", "place_angstrom": [11.0, 2.53, 9.35], "bonds_of_the_O_that_was_there_in_r2scan": "Y at 2.25, Y at 2.26, Y at 2.27, Y at 2.40 Å", "the_host_cells_atoms_by_number_of_bonds_in_r2scan": {"O": {"3": 6, "4": 49, "5": 8}, "Y": {"5": 8, "6": 24, "7": 10}}, "structure_before_relaxing_made_from_the_r2scan_host": {"lattice_angstrom": [[11.605, -0.215, 0.183], [-0.215, 11.305, 0.391], [0.176, 0.379, 11.772]], "positions_angstrom": {"O1": [-0.41, 0.93, 12.12], "O2": [6.47, 3.55, 2.12], "O3": [4.42, 1.13, 8.62], "O4": [11.68, 0.71, 3.46], "O5": [8.88, 2.9, -0.3], "O6": [1.23, 11.81, 10.19], "O7": [3.0, 3.74, 3.3], "O8": [2.15, 9.4, 5.01], "O9": [9.16, 2.16, 5.66], "O10": [8.47, 10.74, 4.76], "O11": [7.64, 7.24, 1.96], "O12": [4.98, 7.55, 0.39], "O13": [8.04, 4.28, 8.83], "O14": [4.86, 3.92, 7.53], "O15": [8.66, 6.51, 5.47], "O16": [3.49, 5.86, 12.77], "O17": [0.85, 2.41, 6.83], "O18": [4.83, 4.09, 11.11], "O19": [11.3, 9.47, 8.98], "O20": [5.01, 6.1, 3.46], "O21": [5.11, 1.3, 1.24], "O22": [7.23, 9.46, 10.69], "O23": [4.6, -0.33, 10.94], "O24": [2.34, 4.78, 6.67], "O25": [6.36, 1.34, 4.34], "O26": [8.98, 1.95, 2.37], "O27": [11.36, -3.45, 5.2], "O28": [9.47, 0.13, 8.79], "O29": [1.27, 5.85, 9.19], "O30": [10.18, 9.02, 3.08], "O31": [7.47, 10.83, 1.96], "O32": [4.38, 6.94, 6.11], "O33": [2.37, 1.24, 0.44], "O34": [9.74, 6.92, 9.36], "O35": [5.02, 9.41, 8.68], "O36": [10.98, -0.19, 6.25], "O37": [3.23, 0.76, 3.18], "O38": [2.44, 7.26, 3.02], "O39": [6.64, 6.77, 8.23], "O40": [6.85, 1.7, 10.5], "O41": [1.17, 6.44, 0.11], "O42": [11.4, 6.46, 3.01], "O43": [8.24, 9.14, 7.31], "O44": [4.02, 2.17, 5.59], "O45": [4.13, 6.34, 9.62], "O46": [10.5, 8.8, 11.59], "O47": [11.62, 3.65, 3.72], "O48": [10.12, 5.8, 12.34], "O49": [1.66, 9.56, 1.69], "O50": [8.98, 4.79, 3.36], "O51": [2.45, 3.23, 9.67], "O52": [2.2, -0.04, 7.03], "O53": [4.93, 9.97, 5.59], "O54": [4.92, 9.47, 2.63], "O55": [7.24, 1.13, 7.72], "O56": [1.97, 8.42, 8.15], "O57": [10.48, 4.89, 6.88], "O58": [6.31, 4.12, 5.04], "O59": [6.84, 8.33, 4.67], "O60": [0.95, 3.95, 12.55], "O61": [1.82, 8.77, -0.97], "O62": [6.85, 6.02, 11.0], "Y63": [6.01, 2.39, 6.48], "Y64": [12.11, 10.28, 11.99], "Y65": [0.63, 9.45, 6.77], "Y66": [9.24, 9.2, 9.6], "Y67": [9.89, -0.1, 2.38], "Y68": [11.25, 1.9, 5.21], "Y69": [2.97, 6.59, 7.81], "Y70": [7.95, 2.93, 3.99], "Y71": [4.27, 2.02, 10.8], "Y72": [4.12, 8.07, 4.18], "Y73": [10.21, 3.65, 1.7], "Y74": [6.04, 11.23, 9.72], "Y75": [6.54, 8.94, 1.12], "Y76": [1.57, 5.32, 2.31], "Y77": [12.02, 4.1, 8.07], "Y78": [7.13, 6.16, 3.88], "Y79": [2.92, 10.37, 9.27], "Y80": [4.12, 4.8, 5.22], "Y81": [8.73, 6.05, 7.61], "Y82": [3.48, 10.9, 1.71], "Y83": [4.79, 2.4, 3.14], "Y84": [0.05, 0.7, 8.11], "Y85": [0.46, 7.74, 9.99], "Y86": [3.21, 11.25, 5.59], "Y87": [0.73, 8.62, 3.51], "Y88": [3.0, 2.51, 7.56], "Y89": [2.8, 7.74, 0.74], "Y90": [7.24, 1.73, 0.84], "Y91": [6.44, 10.56, 4.01], "Y92": [8.85, 5.36, 10.76], "Y93": [1.61, 2.08, 2.36], "Y94": [0.57, 1.98, -0.86], "Y95": [9.12, 8.68, 5.16], "Y96": [5.59, 5.66, 12.82], "Y97": [9.82, 7.26, 1.63], "Y98": [5.84, 4.81, 9.26], "Y99": [2.65, 5.15, 10.88], "Y100": [10.55, 5.49, 4.78], "Y101": [6.04, 8.44, 6.84], "Y102": [8.75, 2.23, 9.43], "Y103": [8.59, 11.41, 6.92], "Y104": [5.78, 7.83, 10.08], "N105": [11.0, 2.53, 9.35]}}, "gap_in_hse06_ev": 5.1, "gap_in_r2scan_ev": 4.08, "levels": [{"charges": "+1/0", "above_valence_edge_in_hse06_ev": 2.26, "below_conduction_edge_in_hse06_ev": 2.84, "above_valence_edge_in_r2scan_ev": 1.26}, {"charges": "0/−1", "above_valence_edge_in_hse06_ev": 2.07, "below_conduction_edge_in_hse06_ev": 3.04, "above_valence_edge_in_r2scan_ev": 1.31}, {"charges": "+1/−1", "above_valence_edge_in_hse06_ev": 2.16, "below_conduction_edge_in_hse06_ev": 2.94, "above_valence_edge_in_r2scan_ev": 1.28}], "vertical_levels": [{"from_charge": "0", "to_charge": "+1", "above_valence_edge_in_hse06_ev": -0.11, "below_conduction_edge_in_hse06_ev": 5.21, "notes_on_hse06": ["Here it lies within the valence band."]}, {"from_charge": "0", "to_charge": "−1", "above_valence_edge_in_hse06_ev": 3.3, "below_conduction_edge_in_hse06_ev": 1.8}, {"from_charge": "−1", "to_charge": "0", "above_valence_edge_in_hse06_ev": 0.86, "below_conduction_edge_in_hse06_ev": 4.24}], "u_by_charge_in_hse06_ev": {"0": -0.19}, "states_in_hse06": [{"charge": "+1", "unpaired_electrons": 0, "carriers": "on or beside the defect", "lowest_of_the_charges_tried_at_fermi_levels": "below 2.16 eV", "formation_energy_in_hse06_ev": 3.29, "formation_energy_in_r2scan_ev": 4.23, "correction_included_in_hse06_ev": 0.09, "bonds_of_the_added_N": "O at 1.49, Y at 2.24, Y at 2.34, Y at 2.35, Y at 2.54 Å", "new_bonds_between_anions": ["O5–N105 at 1.49 Å"], "other_minima": [{"uncorrected_energy_over_this_in_hse06_ev": 1.26, "unpaired_electrons": 2, "carriers": "some trapped elsewhere in the film"}], "unpaired_electrons_tried_in_either_method": [0, 2], "starts": {"HSE06": 2, "r²SCAN": 15}, "largest_force_ev_per_angstrom": 0.018, "relaxed_positions_of_atoms_that_moved_over_0.15_angstrom": {"O2": [6.37, 3.42, 2.07], "O3": [4.39, 1.2, 8.49], "O4": [11.61, 0.87, 3.46], "O5": [9.6, 2.71, -0.67], "O11": [7.78, 7.27, 2.04], "O13": [7.89, 4.24, 8.77], "O17": [0.64, 2.46, 7.08], "O18": [4.65, 3.89, 11.04], "O21": [5.51, 0.82, 1.99], "O23": [4.61, -0.07, 10.99], "O25": [6.39, 1.28, 4.63], "O28": [9.62, 0.19, 8.75], "O31": [7.59, 10.73, 1.95], "O40": [7.12, 1.66, 10.57], "O46": [10.63, 8.85, 11.54], "O47": [11.67, 3.72, 3.87], "O48": [9.88, 5.71, 12.47], "O50": [8.95, 4.71, 3.57], "O51": [2.15, 3.3, 9.62], "O58": [6.2, 3.97, 5.01], "O62": [6.88, 5.84, 10.99], "Y63": [5.88, 2.3, 6.61], "Y64": [12.25, 10.36, 12.03], "Y71": [3.76, 1.97, 10.54], "Y73": [10.28, 3.78, 2.0], "Y77": [11.91, 4.21, 8.27], "Y79": [2.97, 10.3, 9.14], "Y83": [4.82, 2.37, 3.37], "Y84": [0.15, 0.53, 8.06], "Y85": [0.56, 7.85, 9.98], "Y88": [2.85, 2.66, 7.45], "Y90": [7.19, 1.55, 0.92], "Y92": [8.99, 5.25, 10.66], "Y94": [0.3, 2.09, -0.73], "Y102": [8.68, 2.2, 9.2], "N105": [10.57, 3.42, 9.89]}}, {"charge": "0", "unpaired_electrons": 1, "carriers": "on or beside the defect", "formation_energy_in_hse06_ev": 5.55, "formation_energy_in_r2scan_ev": 5.49, "bonds_of_the_added_N": "Y at 2.32, Y at 2.33, Y at 2.34, Y at 2.48 Å", "atoms_with_most_spin": [{"atom": "N105", "spin": 0.84}], "unpaired_electrons_tried_in_either_method": [1], "starts": {"HSE06": 1, "r²SCAN": 13}, "largest_force_ev_per_angstrom": 0.022}, {"charge": "−1", "unpaired_electrons": 0, "lowest_of_the_charges_tried_at_fermi_levels": "above 2.16 eV", "formation_energy_in_hse06_ev": 7.62, "formation_energy_in_r2scan_ev": 6.8, "correction_included_in_hse06_ev": 0.1, "bonds_of_the_added_N": "Y at 2.21, Y at 2.22, Y at 2.23, Y at 2.34 Å", "unpaired_electrons_tried_in_either_method": [0], "starts": {"HSE06": 1, "r²SCAN": 8}, "largest_force_ev_per_angstrom": 0.024}]}